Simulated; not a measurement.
{"formula": "La3In5O12", "space_group": "Ia-3d", "property": "band gap", "method": {"name": "HSE06, without phonons or spin–orbit coupling, but for the values that name the coupling", "program": "dft", "known_error": "In our tests on 31 oxides and halides of Zn, Cd, Ga, In, Ge, Sn or Sb, HSE06's gap was nearly always narrower than the measured one, by 0.55 eV on average."}, "values": {"band_gap_eV": 3.67, "gap_type": "direct", "valence_top_at": "Γ", "conduction_bottom_at": "Γ", "least_direct_gap_eV": 3.67, "band_gap_with_spin_orbit_eV": 3.65}, "structure": {"cell": {"a": 13.368}, "sites": [["La", "24c", 0.125, 0, 0.25], ["In", "16a", 0, 0, 0], ["In", "24d", 0.375, 0, 0.25], ["O", "96h", 0.0242, 0.0587, 0.6503]], "relaxed_in": "r²SCAN", "starting_structure": "a calculated one from the Alexandria database"}, "ground_state": {"method": "r²SCAN", "program": "dft", "energy_above_hull_meV_per_atom": 46, "band_gap_eV": 2.73, "magnetic_order": "none"}, "notes_on_the_results": {"notes": ["The gap with spin–orbit coupling is HSE06's, less the 0.02 eV that the coupling takes from the gap in r²SCAN on this structure."]}, "run_times": {"this_property": ["HSE06 single point (80 atoms, 2×2×2 k-mesh): 38 s on 32 vCPUs (AMD EPYC).", "r²SCAN+SOC single point with band energies (80 atoms, 2×2×2 k-mesh, with a search for the band edges over many further k-points): 77 s on 16 vCPUs (AMD EPYC).", "Together these used 41 vCPU-minutes.", "Of these, the runs added for a study of the band edges with spin–orbit coupling (methods run: r²SCAN+SOC) used 21 vCPU-minutes.", "A calculation may also rest on runs that weren't added for it."]}}